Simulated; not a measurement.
{"formula": "BaGd2PdO5", "space_group": "P4/mbm", "property": "Bader charges", "method": {"name": "r²SCAN, with Bader's analysis of the density", "program": "our DFT code", "known_error": "In our tests on over 100 crystals, our DFT code's and VASP's mean charges of an element differed by 0.01 e in the median, and by about 0.3 e at most, in perchlorates, where our DFT code's match a calculation with all the electrons."}, "notes": ["Sites are numbered by element in the order of the structure's list, and are given only where an element's atoms differ by 0.05 e or more.", "A Bader charge is not an oxidation state: in a salt it's usually smaller, and in an alloy it also counts how the atoms share the space.", "Our own script averages the atoms' charges, and gives any maximum of the density on a bond between two like atoms of a non-metal or metalloid to those atoms.", "The remaining notes are on the crystal's structure and ground state.", "The gap in r²SCAN is typically 20 to 30% too narrow, by our tests.", "r²SCAN can choose the wrong magnetic order, or give one to a crystal that really has none."], "values": {"mean_charges_e": {"Ba": 1.54, "Gd": 2.11, "Pd": 0.74, "O": -1.3}, "charges_of_unlike_sites_e": {"O1": -1.42, "O2": -1.27}, "mean_basin_volumes_Å3": {"Ba": 22.4, "Gd": 13.8, "Pd": 16.1, "O": 12.5}}, "structure": {"cell": {"a": 6.608, "c": 5.882}, "sites": [["Ba", "2a", 0, 0, 0], ["Gd", "4h", 0.1736, 0.6736, 0.5], ["Pd", "2d", 0, 0.5, 0], ["O", "2b", 0, 0, 0.5], ["O", "8k", 0.3586, 0.8586, 0.2548]], "relaxed_in": "r²SCAN", "starting_structure": "a measured one from the Crystallography Open Database"}, "ground_state": {"method": "r²SCAN", "program": "our DFT code", "energy_above_hull_meV_per_atom": 0, "magnetic_order": "antiferromagnetic"}, "run_times": {"this_property": ["Our DFT code, r²SCAN single point with Bader charges (18 atoms, 144 k-points, spin-polarised): 33 s on 16 vCPUs (AMD EPYC)."]}}